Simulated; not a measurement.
{"formula": "TiSnBi", "space_group": "Fddd", "property": "plasma frequency and Fermi velocity", "method": {"name": "r²SCAN", "program": "The DFT code and BoltzTraP2 26.3.1", "known_error": "In our tests on 28 metals, its plasma frequencies missed the measured ones by 13% in the median and were mostly too high, most of all in the magnets Fe and FeSn, at 1.7 and 2.6 times the measured."}, "notes": ["BoltzTraP2 interpolated the bands from 408 irreducible k-points. The sums over the Fermi surface are at 300 K, without spin–orbit coupling. The plasma frequency is Drude's, unscreened. All electrons are taken to have one mean free path λ, which isn't calculated. Correlations that make electrons heavier are left out."], "values": {"plasma_frequency_eV": 3.35, "rms_fermi_velocity_1e5_m_per_s": 4.35, "resistivity_times_mean_free_path_1e-16_ohm_m2": 20.5, "lowest_plasma_frequency_eV": 2.65, "highest_plasma_frequency_eV": 3.69, "resistivity_times_mean_free_path_along_best_axis_1e-16_ohm_m2": 17.7, "resistivity_times_mean_free_path_along_worst_axis_1e-16_ohm_m2": 29.7}, "structure": {"origin_choice": 2, "cell": {"a": 5.724, "b": 9.948, "c": 19.56}, "sites": [["Ti", "16g", 0.125, 0.125, 0.2518], ["Sn", "16g", 0.125, 0.125, 0.5408], ["Bi", "16f", 0.125, 0.2934, 0.125]], "relaxed_in": "r²SCAN", "starting_structure": "a calculated one from the Alexandria database"}, "ground_state": {"method": "r²SCAN", "program": "dft", "energy_above_hull_meV_per_atom": 81, "magnetic_order": "none"}, "notes_on_the_results": {"notes": ["The plasma frequency is 3.69 eV along b, 3.61 along a and 2.65 along c, with a root mean square of 3.35. On their own k-mesh, these sums have 0.53 states per eV and atom at the Fermi level.", "The resistivity times λ is 17.7 × 10⁻¹⁶ Ω m² along b, 17.9 along a and 29.7 along c, with a harmonic mean of 20.5.", "The remaining notes are on the crystal's structure and ground state.", "Another structure of this formula, one built by analogy in space group Fddd too but with its atoms arranged differently, lies 38 meV per atom below the crystal."]}, "run_times": {"this_property": ["r²SCAN single point with band energies, 5 runs (12 atoms, 160 k-points): from 14 s (bands at 65 k-points) to 44 s (bands at 320 k-points) on 16 vCPUs (Intel Xeon), summing to 2.4 min.", "BoltzTraP2, band interpolation and Boltzmann transport, 3 runs (12 atoms, 6 bands): from 2 s (65 irreducible k-points) to 3 s (408 irreducible k-points) on 4 vCPUs (Intel Xeon), summing to 8 s.", "Together these used 39 vCPU-minutes."]}}